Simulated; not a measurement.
{"subject": "A step of wet etching: the Ge–Ge bond of GeH(GeH₃)₂–GeH₃, attacked in water by H₂O₂ with F⁻, as an oxidant, with 3 further water molecules", "context": "The cluster is a free molecule that stands for one site of germanium, with no lattice to hold it. The etchant is met in buffered HF with H₂O₂. Clusters and etchants are crossed systematically, so this needn't be a workable etch, and one step's rate isn't a film's etch rate.", "cluster_smiles": "[GeH3][GeH:1]([GeH3])[GeH3:2]", "etchant_smiles": "[OH:3][OH:4].[F-]", "numbered_atoms": "1 is the centre, 2 leaves it, and 3 or an atom like it attacks, and parts from 4. Protons on N, O, S and halogens are free to move, so the names are of the starting forms.", "total_charge": -1, "method": {"search": "A learned potential (OrbMol-v2), with a correction for the solvent that we fitted to DFT, searched at random for the complexes, intermediates and saddles, with protons passing directly or by way of the other molecules. It kept only paths on which the named etchant breaks the named bond, though a water may bind the centre too, and which leave the cluster's other bonds whole. So an attack by another of the molecules, on another bond or on a capping group may be faster. Most of that search ran on a quicker network that we taught to copy the potential, which then refined the lowest. All structures are closed shells, so no path by way of radicals, or of the solid's own electrons and holes, was searched.", "structures_and_vibrations": "B3LYP-D4 in PySCF, in a C-PCM continuum of water with SMD's radii (but at least 2 Å for metals), then converged the lowest candidates, followed each saddle downhill to both its ends by relaxations in short steps, and gave the vibrations, by differences of its forces. Its basis is def2-SVP on H to F, and def2-TZVP on heavier atoms without the main groups' f functions, with diffuse functions on N, chalcogens and halogens. Every structure, vibration and energy here is from DFT or beyond. ", "energies": "Final energies are single points by PySCF, in the def2-TZVPD basis with density fitting, in SMD's continuum of water at 25 °C, with SMD18's radii for Br and I and at least 2 Å for each metal. Elements past Kr have def2's scalar-relativistic core potentials, and there is no other relativity, no spin–orbit coupling and no counterpoise correction. The second continuum is C-PCM, with 1.2 times the van der Waals radii (1.32 Å for H, and at least 2.4 Å for metals) and no surface tensions. The values in a vacuum are on the same structures. There most ions with two or more negative charges don't bind their last electrons, which only the basis holds in. CCSD(T) is a composite estimate of its basis limit in a vacuum, with ωB97M-V's solvation energy added: Hartree–Fock in quadruple zeta, MP2's correlation extrapolated from triple and quadruple zeta (both by PySCF), and Psi4's DLPNO-CCSD(T) less its local MP2 in triple zeta, with its normal cut-offs, but for a tight one on pairs and looser ones on triples. The bases are jun-cc-pV(n+d)Z for H, B to F and Al to Cl, cc-pwCVnZ for the d block, and aug-cc-pwCVnZ less its highest diffuse shell for the heavier p block, with core potentials from Cu on. The d block's outer cores and the heavier p block's d shells are correlated, and other cores are frozen. On 14 small reactions of ours, the local approximation was 0.014 eV (0.6% of their mean size) from canonical CCSD(T) on average, and at most 0.04 eV (3%), and bound every complex a little too weakly.", "charges_and_bond_orders": "Charges, Wiberg's bond orders (both in intrinsic atomic orbitals) and frontier levels are ωB97M-V's in SMD. Atoms are numbered by their lines in that point's own structure, and angles are in degrees.", "free_energies": "A free energy adds to each method's energy the zero-point and thermal terms of a rigid rotor and harmonic oscillator, with Grimme's free-rotor entropy for soft modes, at 1 mol/L. Each state is the lowest arrangement that was found for it, with no symmetry number or entropy of conformers, so values are for one bond. Changes of conformer and of hydrogen bonds, the moves of protons away from an intermediate's centre or within the reactants' and products' complexes, and a metal's uptake of water are all taken to be fast.", "barriers_and_rates": "The barrier is the largest rise in free energy along the path, from the separate reactants, their complex, or any intermediate that is reached before that rise's top. B3LYP-D4, with estimated thermal terms, judges which minima off the path are so reached. But where such a minimum seemed deep enough to raise the barrier, and its way in lay within about 30 kJ/mol of that top, ωB97M-V at 25 °C settles it for all methods. Every method's barrier is along the path that is lowest by ωB97M-V, which needn't be its own lowest. Rates are Eyring's, with no tunnelling or recrossing. The continuum is that of pure water at 25 °C at every temperature, which is a rough stand-in for a hot or concentrated bath, and its own entropy is counted in the energy. Bringing molecules together costs a gas's entropy here, so a barrier from the separate reactants probably grows too fast with temperature, by roughly 15 kJ/mol in 100 K, and these rates give no reliable activation energy."}, "known_errors": "These calculations missed their check against measurements, in every method. On 31 measured rates of molecules in water, ωB97M-V's barriers are 13 kJ/mol (17%) off on average, which is over a hundredfold in rate. It orders 49 of 53 clearly different pairs of molecules' rates rightly, but its differences are about as far off as the measured ones are large. Against 19 etch rates of Si, Ge and their compounds, each taken as one site's barrier, it's 27 kJ/mol (30%) off, and orders only 16 of 21 clear pairs rightly, so it doesn't predict selectivities. Its 22 activation energies are 30 kJ/mol (51%) too low on average. No molecule tested an oxidation, fluoride's attack on Si, or any bond of Si or Ge but Si–O, and nothing tested HfO₂, ZrO₂, a low-k film or any III–V compound but AlN. For bonds of Ge, ωB97M-V rightly makes SiGe slower than Si in TMAH, but with a barrier 40 kJ/mol (46%) too high. That of Ge in H₂O₂ is 57 (83%) too high, which wrongly makes it slower than Si there, though it really etches far faster. In our oxidations by peroxides, ωB97M-V is on average 14 kJ/mol (about 12% of the barrier) above CCSD(T) at 100 highest saddles whose O–O is over 1.7 Å, by up to 49, but on average level with it at 292 shorter ones. So a barrier with a long O–O is probably too high, and its choice between two mechanisms with unlike O–O lengths is unreliable. The products' complex is the lowest oxidised form that was found, which may lie further steps beyond the last saddle. In our own tests, three new searches in place of the one, with an earlier and less thorough way of following them up, moved 102 barriers by 4 kJ/mol (6%) on average, 13 of them by over 10, and by at most 26. Converging and vibrating the structures again in a triple-zeta basis on every atom moved 21 smaller cases' barriers by 1.2 kJ/mol (1.4%) on average, and by at most 4. The forces leave out the grid's response. Adding it, on a finer grid, moved 34 structures' free energies by 0.3 kJ/mol on average (0.4% of a typical barrier), and by at most 3.", "separate_reactants": {"about": "The zero of every level is the cluster alone at 1 mol/L, and the etchant together with its waters at 1 mol/L, each in the continuum. That leaves out the coming together of F⁻ and H₂O₂ from a dilute bath, whose free energy is −6 kJ/mol by ωB97M-V at 1 mol/L, from three waters round each. The etchant's waters are arranged as in a further search, for forms with fewer hydrogen bonds, whose softer vibrations lower the free energy. ", "cluster": {"centre": "Ge2", "centre's_charge": 0.02, "centre's_neighbours": [{"atoms": "Ge2–Ge4", "group": "GeH₃, which leaves", "length_ang": 2.438, "bond_order": 0.99, "charge": 0.28}, {"atoms": "Ge2–Ge1", "group": "GeH₃", "length_ang": 2.437, "bond_order": 0.99, "charge": 0.28, "angle_from_the_leaving_atom": 110}, {"atoms": "Ge2–Ge3", "group": "GeH₃", "length_ang": 2.438, "bond_order": 0.99, "charge": 0.28, "angle_from_the_leaving_atom": 110}, {"atoms": "Ge2–H8", "group": "H", "length_ang": 1.548, "bond_order": 0.96, "charge": -0.07, "angle_from_the_leaving_atom": 109}], "highest_filled_eV": -9.278, "lowest_empty_eV": 1.232}, "etchant_with_its_waters": {"molecules": "H₂O₂ + F⁻ + 3 H₂O", "highest_filled_eV": -10.671, "imaginary_modes_counted_as_real_per_cm": ["10i"]}}, "mechanism": "oxidation in one step", "lowest_path_found": [{"point": "the reactants' complex", "molecules": "Ge₄H₁₀ + H₂O₂ + F⁻ + 3 H₂O", "free_energy_at_25_C_kJ_per_mol": {"ωB97M-V": 35.4, "PBE0-D3(BJ)": 32.7, "r²SCAN-D4": 31.9, "LC-ωPBE-D3(BJ)": 35.2, "ωB97M-V in C-PCM": 48.4}, "energy_without_thermal_terms_by_ωB97M-V_kJ_per_mol": -37.7, "centre": "Ge2", "centre's_charge": 0.02, "centre's_neighbours": [{"atoms": "Ge2–Ge4", "group": "GeH₃, which leaves", "length_ang": 2.435, "bond_order": 0.99, "charge": 0.28}, {"atoms": "Ge2–Ge1", "group": "GeH₃", "length_ang": 2.436, "bond_order": 0.99, "charge": 0.28, "angle_from_the_leaving_atom": 111}, {"atoms": "Ge2–Ge3", "group": "GeH₃", "length_ang": 2.437, "bond_order": 0.99, "charge": 0.27, "angle_from_the_leaving_atom": 110}, {"atoms": "Ge2–H14", "group": "H", "length_ang": 1.541, "bond_order": 0.96, "charge": -0.07, "angle_from_the_leaving_atom": 108}]}, {"point": "saddle 1", "what": "Between the two ends of its descents, Ge2–O6 forms, Ge4–O6 forms, Ge2–Ge4 breaks, O5–O6 breaks and H21 moves from F7 to O5.", "unstable_mode_per_cm": "544i", "that_mode_mostly_changes": ["O5–O6", "Ge2–O6", "F7–H21", "Ge4–O6", "O5–H21"], "free_energy_at_25_C_kJ_per_mol": {"ωB97M-V": 180.9, "PBE0-D3(BJ)": 167.4, "r²SCAN-D4": 134.7, "LC-ωPBE-D3(BJ)": 209.4, "ωB97M-V in C-PCM": 169.1}, "energy_without_thermal_terms_by_ωB97M-V_kJ_per_mol": 104.7, "centre": "Ge2", "centre's_charge": 0.04, "centre's_neighbours": [{"atoms": "Ge2–Ge4", "group": "GeH₃(O), which leaves", "length_ang": 2.55, "bond_order": 0.75, "charge": 0.44}, {"atoms": "Ge2–Ge1", "group": "GeH₃", "length_ang": 2.447, "bond_order": 0.97, "charge": 0.26, "angle_from_the_leaving_atom": 104}, {"atoms": "Ge2–Ge3", "group": "GeH₃", "length_ang": 2.434, "bond_order": 0.98, "charge": 0.28, "angle_from_the_leaving_atom": 131}, {"atoms": "Ge2–O6", "group": "O(Ge)(O)", "length_ang": 2.569, "bond_order": 0.18, "charge": -0.54, "hydrogen_bonds_accepted": 1, "angle_from_the_leaving_atom": 49}, {"atoms": "Ge2–H14", "group": "H", "length_ang": 1.558, "bond_order": 0.94, "charge": -0.08, "angle_from_the_leaving_atom": 98}], "other_changing_bonds": [{"atoms": "Ge4–O6", "length_ang": 2.122, "bond_order": 0.33}, {"atoms": "O5–O6", "length_ang": 1.674, "bond_order": 0.73}, {"atoms": "O5–H21", "length_ang": 1.106, "bond_order": 0.53}, {"atoms": "F7–H21", "length_ang": 1.267, "bond_order": 0.31}]}, {"point": "the products' complex", "molecules": "Ge₄H₁₀O + F⁻ + 4 H₂O", "free_energy_at_25_C_kJ_per_mol": {"ωB97M-V": -296.2, "PBE0-D3(BJ)": -281.5, "r²SCAN-D4": -293.4, "LC-ωPBE-D3(BJ)": -290.7, "ωB97M-V in C-PCM": -285.3}, "energy_without_thermal_terms_by_ωB97M-V_kJ_per_mol": -379.8, "centre": "Ge2", "centre's_charge": 0.55, "centre's_neighbours": [{"atoms": "Ge2–Ge4", "group": "GeH₃(O), which leaves", "length_ang": 3.251, "bond_order": 0, "charge": 0.8}, {"atoms": "Ge2–Ge1", "group": "GeH₃", "length_ang": 2.438, "bond_order": 0.97, "charge": 0.28}, {"atoms": "Ge2–Ge3", "group": "GeH₃", "length_ang": 2.442, "bond_order": 0.96, "charge": 0.26}, {"atoms": "Ge2–O6", "group": "O(Ge)", "length_ang": 1.844, "bond_order": 0.71, "charge": -0.89, "hydrogen_bonds_accepted": 2}, {"atoms": "Ge2–H14", "group": "H", "length_ang": 1.549, "bond_order": 0.93, "charge": -0.09}]}], "barrier": {"at_25_C_kJ_per_mol": {"ωB97M-V": 180.9, "PBE0-D3(BJ)": 167.4, "r²SCAN-D4": 134.7, "LC-ωPBE-D3(BJ)": 209.4, "ωB97M-V in C-PCM": 169.1}, "range_over_the_methods_kJ_per_mol": 74.7, "that_range_as_percent_of_ωB97M-V's_barrier": 41, "by_ωB97M-V_it_runs": "from the separate reactants to saddle 1", "its_parts_by_ωB97M-V_kJ_per_mol": {"energy_in_a_vacuum": 42.3, "the_continuum": 62.4, "zero_point_energy": 5.5, "thermal_enthalpy": -7.5, "minus_T_times_entropy": 78.3}, "the_same_rise_by_the_structures'_B3LYP-D4_kJ_per_mol": 165.8}, "rates": [{"celsius": 25, "barrier_by_ωB97M-V_kJ_per_mol": 180.9, "log10_of_the_rate_per_second_with_1_mol_per_L_of_etchant_with_its_parts_together": {"ωB97M-V": -18.9, "PBE0-D3(BJ)": -16.5, "r²SCAN-D4": -10.8, "LC-ωPBE-D3(BJ)": -23.9, "ωB97M-V in C-PCM": -16.8}}, {"celsius": 80, "barrier_by_ωB97M-V_kJ_per_mol": 194.6, "log10_of_the_rate_per_second_with_1_mol_per_L_of_etchant_with_its_parts_together": {"ωB97M-V": -15.9, "PBE0-D3(BJ)": -13.9, "r²SCAN-D4": -9.1, "LC-ωPBE-D3(BJ)": -20.1, "ωB97M-V in C-PCM": -14.2}}], "net_reaction": {"about": "That bond's reaction with the neutral reagent, between separate molecules in the continuum with no explicit water, each at 1 mol/L but for water, which is pure. The path's own products may differ from these, as by taking up water. Against eight measured equilibria, ωB97M-V's net reactions are 28 kJ/mol (109%) too favourable for the four in which HF replaces a borate's OH, and 6 (47%) off on average for the rest.", "smiles": "OO + [GeH3][GeH]([GeH3])[GeH3] >> O + [GeH3][O][GeH]([GeH3])[GeH3]", "free_energy_at_25_C_kJ_per_mol": {"ωB97M-V": -335.4, "PBE0-D3(BJ)": -319.1, "r²SCAN-D4": -328.9, "LC-ωPBE-D3(BJ)": -333.2, "CCSD(T)": -340.9, "ωB97M-V in C-PCM": -328.4}, "energy_without_thermal_terms_by_ωB97M-V_kJ_per_mol": -348.7}, "starts_in_the_search": 7095, "series": ["Ge–GeH₃, with H or GeH₃ on the centre, in which what changes is the number of GeH₃ groups on the centre", "GeH–GeH₃, with SiH₃ or GeH₃ on the centre, in which what changes is the number of GeH₃ groups on the centre", "MH with three M′H₃ groups, one of which leaves, in which what changes is the elements M and M′", "GeH(GeH₃)₂–GeH₃ with each etchant"], "structures_ang": {"the separate cluster": ["Ge -1.952 -0.707 1.010", "Ge -0.328 0.468 -0.377", "Ge 1.312 1.591 1.034", "Ge 0.790 -1.099 -1.873", "H -2.678 0.264 1.966", "H -1.239 -1.776 1.866", "H -3.017 -1.417 0.147", "H -1.069 1.530 -1.226", "H 0.633 2.601 1.985", "H 2.067 0.556 1.895", "H 2.350 2.356 0.183", "H 1.827 -0.380 -2.762", "H 1.528 -2.177 -1.052", "H -0.224 -1.810 -2.795"], "the reactants' complex": ["Ge 2.150 -2.663 0.673", "Ge 0.380 -0.993 0.799", "Ge 0.794 0.550 2.639", "Ge -1.797 -2.052 1.056", "O -2.083 1.345 -2.891", "O -2.290 0.302 -1.910", "F 0.406 1.810 -2.734", "O -2.091 1.829 0.312", "O 0.320 2.895 -0.390", "O 2.087 -0.187 -2.849", "H 2.200 -3.495 1.973", "H 1.920 -3.634 -0.506", "H 3.529 -1.997 0.479", "H 0.380 -0.191 -0.516", "H 1.884 1.577 2.259", "H 1.266 -0.210 3.896", "H -0.487 1.331 3.006", "H -1.787 -3.012 2.265", "H -2.899 -0.998 1.298", "H -2.177 -2.868 -0.198", "H -1.083 1.500 -2.854", "H -2.274 0.811 -1.052", "H -1.196 2.225 0.143", "H -1.972 1.260 1.088", "H 0.415 2.473 -1.293", "H 1.039 2.525 0.143", "H 1.927 -0.699 -2.042", "H 1.438 0.566 -2.794"], "saddle 1": ["Ge 3.149 -1.545 0.296", "Ge 1.659 -0.604 -1.401", "Ge 1.687 1.821 -1.200", "Ge -0.290 -2.246 -1.473", "O -2.415 0.326 -0.822", "O -0.856 -0.251 -1.022", "F -2.109 2.577 -0.137", "O -0.867 2.536 2.153", "O -0.410 -0.182 1.733", "O -2.981 -0.998 1.447", "H 4.625 -1.172 0.024", "H 3.059 -3.088 0.340", "H 2.786 -1.014 1.700", "H 2.295 -0.940 -2.784", "H 0.702 2.475 -2.194", "H 1.292 2.256 0.225", "H 3.095 2.399 -1.489", "H -0.941 -2.776 -0.177", "H 0.725 -3.418 -1.834", "H -1.265 -2.281 -2.673", "H -2.259 1.373 -0.504", "H -2.075 -0.753 1.766", "H -0.028 3.005 2.029", "H -1.333 2.612 1.275", "H -2.707 -0.177 -0.007", "H -0.502 0.772 1.962", "H -0.442 -0.192 0.746", "H -3.596 -0.514 2.018"], "the products' complex": ["Ge 2.391 1.415 0.702", "Ge 2.000 -0.733 -0.383", "Ge 2.280 -0.729 -2.809", "Ge -0.573 -2.719 -0.411", "O -3.385 -0.399 1.340", "O 0.225 -1.116 -0.059", "F -2.973 1.912 0.135", "O -1.192 2.510 1.893", "O -0.716 -0.203 2.363", "O -1.174 0.884 -1.491", "H 3.837 1.864 0.410", "H 2.195 1.317 2.227", "H 1.423 2.471 0.135", "H 2.794 -1.886 0.278", "H 3.778 -0.729 -3.176", "H 1.618 -1.982 -3.418", "H 1.622 0.524 -3.419", "H -1.269 -3.131 0.894", "H 0.539 -3.701 -0.817", "H -1.572 -2.469 -1.550", "H -3.304 0.467 0.861", "H -0.723 0.196 -0.959", "H -0.427 2.854 1.407", "H -1.889 2.336 1.192", "H -2.513 -0.479 1.781", "H -0.805 0.772 2.245", "H -0.325 -0.517 1.514", "H -1.860 1.269 -0.886"]}, "run_times": ["search by a learned potential (OrbMol-v2) plus a model of solvation (28 atoms): 850 s on 32 vCPUs (AMD EPYC).", "convergence of saddles, with the descents to their ends, by B3LYP-D4 in C-PCM water, in PySCF (28 atoms): 1,349 s on 16 vCPUs (AMD EPYC).", "relaxation of the lowest candidates by B3LYP-D4 in C-PCM water, in PySCF, 2 runs (28 atoms): 591 to 647 s each on 16 vCPUs (AMD EPYC).", "vibrations by B3LYP-D4 in C-PCM water, in PySCF, 3 runs (28 atoms): 711 to 1,187 s each on 32 vCPUs (AMD EPYC, Intel Xeon).", "search by a learned potential (OrbMol-v2) plus a model of solvation, 3 runs (14 to 15 atoms): 23 to 355 s each on 16 vCPUs (AMD EPYC).", "relaxation of the lowest candidates by B3LYP-D4 in C-PCM water, in PySCF, 2 runs (14 to 15 atoms): 34 to 192 s each on 8 vCPUs (AMD EPYC, Intel Xeon).", "vibrations by B3LYP-D4 in C-PCM water, in PySCF, 2 runs (14 to 15 atoms): 192 to 235 s each on 16 vCPUs (AMD EPYC, Intel Xeon).", "relaxation of the lowest candidates by B3LYP-D4 in C-PCM water, in PySCF, 3 runs (3 to 14 atoms): 17 to 152 s each on 4 vCPUs (AMD EPYC).", "vibrations by B3LYP-D4 in C-PCM water, in PySCF, 3 runs (3 to 14 atoms): 7 to 247 s each on 4 vCPUs (AMD EPYC).", "search by a learned potential (OrbMol-v2) plus a model of solvation, 2 runs (3 to 4 atoms): 10 to 60 s each on 4 vCPUs (AMD EPYC).", "def2-TZVPD single points in PySCF, in four functionals in SMD water, and in ωB97M-V also in C-PCM and a vacuum, 3 runs (28 atoms): 649 to 987 s each on 8 vCPUs (AMD EPYC, Intel Xeon).", "def2-TZVPD single points in PySCF, in four functionals in SMD water, and in ωB97M-V also in C-PCM and a vacuum, 5 runs (3 to 15 atoms): 18 to 281 s each on 4 vCPUs (AMD EPYC)."]}